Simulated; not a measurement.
{"formula": "FeSb2", "space_group": "I4/mcm", "property": "relaxed structure and formation energy", "method": {"name": "r²SCAN", "program": "dft", "known_error": "On magnetic metals in our tests, it missed measured formation enthalpies by 0.08 eV per atom and volumes by 2% on average. Its competing phases and elements may have used one too. Put on one zero, their energies agreed within 0.13 meV per atom in nine of ten, but about one magnetic run in fifty ended in another state."}, "notes": ["A learned potential took the relaxation's first steps, and DFT finished it. No distortion of lower symmetry was looked for, except any that an order of spins or orbitals brings, so the crystal may be unstable against one.", "The values with spin–orbit coupling rest on a further run, with no atom moved and the spins started along c. All the others leave it out.", "The hull is built from a list of measured and predicted phases of these elements, in the same method. Most of those were relaxed by a learned potential and then loosely by DFT, which in a few left the potential's cell as it was.", "In our tests the cohesive energies of 22 transition metals missed by 0.4 eV per atom on average, and a compound carries its elements' errors in proportion.", "The states at the Fermi level are averaged over about 0.1 eV.", "A real form can lie above another if it is made at high pressure or temperature. DFT can also misrank two forms, as r²SCAN puts rutile above anatase, and hcp Co above bcc.", "r²SCAN puts the magnetic metals Cr, Fe and Co too low in energy beside many of their compounds, so one that has been made can seem unstable, most of all where that element is among its competing phases. In our tests, the formation energies of CoSb, Co₂P, Zr₂Co, HfCo₂, FeGe, FeSi and Cr₃Si lay about 0.1 to 0.2 eV per atom above measured ones, but those of Pt's alloys with Cr or Fe (CrPt₃, FePt, FePt₃ and Fe₃Pt) lay about as far below.", "r²SCAN can give a metal moments that are too large, or that the real one lacks, and can choose the wrong order."], "structure": {"cell": {"a": 6.646, "c": 5.581}, "sites": [["Fe", "4a", 0, 0, 0.25], ["Sb", "8h", 0.1577, 0.6577, 0]], "relaxed_in": "r²SCAN", "before_relaxation": {"source": "a calculated one from the Materials Project", "space_group": "I4/mcm", "cell": {"a": 6.506, "c": 5.698}, "sites": [["Fe", "4a", 0, 0, 0.25], ["Sb", "8h", 0.1644, 0.6644, 0]]}}, "values": {"formation_energy_eV_per_atom": 0.247, "energy_above_hull_meV_per_atom": 247, "cohesive_energy_eV_per_atom": 3.0, "band_gap_eV": 0.0, "states_at_fermi_level_per_eV_per_atom": 0.45, "unenhanced_sommerfeld_coefficient_mJ_per_K2_per_mol_of_atoms": 1.05, "density_g_per_cm3": 8.07, "volume_Å3_per_atom": 20.54, "magnetic_order": "ferromagnetic", "kind_of_order_is_decided_in_this_method": true, "net_moment_μB_per_formula_unit": 2.63, "formation_energy_with_spin_orbit_eV_per_atom": 0.251, "band_gap_with_spin_orbit_eV": 0.0, "states_at_fermi_level_with_spin_orbit_per_eV_per_atom": 0.48, "dimensions_of_bonding": 3, "is_polar": false, "nearest_neighbours_Å": {"Fe–Fe": 2.79, "Fe–Sb": 2.87}, "neighbours": {"Fe": "2 Fe at 2.79 Å and 8 Sb at 2.87 Å", "Sb": "4 Fe at 2.87 Å and 3 Sb (1 at 2.96 and 2 at 3.29 Å)"}, "lowest_mixture_of_other_formulas": [{"formula": "Sb", "share_of_atoms": 0.667}, {"formula": "Fe", "share_of_atoms": 0.333}], "energy_above_that_mixture_meV_per_atom": 247}, "measured": ["Measured on FeSb2 (marcasite, Pnnm): band gap 0.03 eV (single crystal, electrical resistivity).", "Measured on FeSb2 (Pnnm): band gap 0.03 eV (single crystal, thermally activated resistivity).", "Measured on FeSb2 (marcasite, Pnnm): density 8.27 g/cm³ (from X-ray cell).", "Measured on FeSb2 (seinajokite, marcasite type, Pnnm): density 8.27 g/cm³.", "Measured on FeSb2 (Pnnm): formation enthalpy -15.1 kJ/mol (298 K).", "Measured on FeSb2 (Pnnm): volume 20.32 Å³/atom (diffraction).", "Measured on FeSb2 (Pnnm): volume 20.94 Å³/atom (diffraction)."], "notes_on_the_results": {"notes": ["The formation energy is relative to ferromagnetic bcc Fe and rhombohedral Sb.", "Another structure of this formula, a measured one (COD 9012543) in space group Pnnm, lies 171 meV per atom below the crystal. That structure has a formation energy of 0.076 eV per atom and 21.1 Å³ per atom, and is listed with 6 atoms in its primitive cell. On its own mesh of k-points, that structure's gap is zero in r²SCAN (a full calculation may find another magnetic order, and a gap that differs by about 1 eV).", "The relaxed crystal is itself among the listed phases, one from the Materials Project, and the Materials Project or the COD lists a sample in its space group."]}, "run_times": {"relaxation_and_ground_state": ["r²SCAN single point, 10 runs: from 8 s (6 atoms, 7×7×7 k-mesh, light settings) to 23 s (6 atoms, 9×9×9 k-mesh, spin-polarised) on 4 vCPUs (AMD EPYC), summing to 2.3 min.", "r²SCAN single point, 9 runs (spin-polarised): from 7 s (12 atoms, 180 k-points, light settings) to 42 s (24 atoms, 243 k-points) on 16 vCPUs (AMD EPYC), summing to 2.4 min.", "r²SCAN relaxation, 5 runs (spin-polarised): from 12 s (6 atoms, 7×7×7 k-mesh, 5 steps) to 48 s (24 atoms, 96 k-points, 5 steps) on 16 vCPUs (AMD EPYC), summing to 1.7 min.", "r²SCAN single point with band energies (6 atoms, 9×9×9 k-mesh, bands at 163 k-points, spin-polarised): 12 s on 16 vCPUs (AMD EPYC).", "r²SCAN single point with density of states (6 atoms, 192 k-points, 1,536-point k-mesh for the density of states, spin-polarised): 21 s on 4 vCPUs (AMD EPYC).", "r²SCAN+SOC single point with density of states (6 atoms, 192 k-points, 1,536-point k-mesh for the density of states): 51 s on 16 vCPUs (AMD EPYC).", "Together these used 93 vCPU-minutes."]}}